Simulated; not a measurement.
{"formula": "Ca2MgPd2", "space_group": "Immm", "property": "orbital make-up of the electronic states", "method": {"name": "r²SCAN, with Löwdin's projections of the states", "program": "our DFT code", "known_error": "In our tests on 61 crystals, our DFT code and VASP agreed within 0.05 eV on a centre and 1 point on a share nine times in ten, but another choice of orbitals often changes a share by 10 to 60% of itself, and typically moves a centre by 0.1 eV, or by 0.3 for an early metal's d and 0.7 for a metal's p."}, "notes": ["Our DFT code projects the states on free atoms' orbitals, made orthogonal by Löwdin's method, and our own script averages over energy, so counts and shares are approximate.", "A shell's centre is the mean energy of the middle 80% of its filled states, over all its element's atoms, and its marks are the means around their 10% and 90% points. Its count includes its share of the bonds, so a formally empty shell has one too.", "Energies are from the Fermi level, and states are counted down to −12 eV. A shell may have gaps between its marks, so its centre is a mean and needn't be a level. Weight in a distant band can pull a mark far out, and the centre too.", "Densities of states are of both spins, and are converged to about 5%, except beside narrow peaks and in dips. Those at the Fermi level are averaged over about 0.1 eV, so beside a steep edge they take in its tail.", "The empty d shell of Ca is projected on for the shares, and not for the counts.", "The d shell of Ca is wide enough to take in part of the neighbours' states, so its weight at the Fermi level can be too high."], "caution": "Some of these results are doubtful; see the notes after them.", "structure": {"cell": {"a": 4.309, "b": 5.91, "c": 8.891}, "sites": [["Ca", "4i", 0, 0, 0.3003], ["Mg", "2b", 0, 0.5, 0.5], ["Pd", "4g", 0, 0.2653, 0]], "relaxed_in": "r²SCAN", "starting_structure": "a calculated one from the Materials Project"}, "values": {"filled_shells": {"Pd 4d": {"electrons_per_atom": 9.7, "centre_eV": -3.04, "lower_mark_eV": -3.8, "upper_mark_eV": -2.2}}, "states_at_the_fermi_level_per_eV_per_atom": 0.41, "mean_states_per_eV_per_atom_in_ranges_from_the_fermi_level": {"−1.5 to 0 eV": 0.34, "−0.3 to 0 eV": 0.41, "0 to 0.3 eV": 0.4, "0 to 1.5 eV": 0.56}, "shares_at_the_fermi_level_percent": {"Ca 3d": 36, "Pd 4d": 10, "the rest": 55}, "states_at_the_fermi_level_per_eV_per_atom_of_its_element": {"Ca 3d": 0.37, "Pd 4d": 0.099}}, "ground_state": {"method": "r²SCAN", "program": "our DFT code", "energy_above_hull_meV_per_atom": 0, "magnetic_order": "none"}, "notes_on_the_results": {"notes": ["Within 1.5 eV of the Fermi level the density of states, per eV and atom and averaged over about 0.1 eV, is highest (0.88) at the upper end of that range. Within 1.5 eV of the Fermi level it is lowest (0.29) at the lower end of that range.", "The rest of the states lies in shells that aren't named, such as most elements' outer s, or in no orbital, as between the atoms. At the Fermi level it is so large that the named shells are a poor description. Most metals' empty p shells aren't projected on, so their neighbours' counts and shares take in part of that weight."]}, "run_times": {"this_property": ["Our DFT code, r²SCAN single point with density of states, 2 runs (5 atoms, 10×10×10 k-mesh, 19×19×19 k-mesh for the density of states): 26 to 35 s each on 16 vCPUs (AMD EPYC).", "Of these, the runs added for the analysis of the shells used 6.9 vCPU-minutes.", "Of these, the runs added for the analysis of the Fermi level used 9.3 vCPU-minutes."]}}